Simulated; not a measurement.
{"formula": "RbKNiBr4", "space_group": "P2_1/m", "property": "band gap", "method": {"name": "HSE06, without phonons or spin–orbit coupling", "program": "dft", "known_error": "In our tests on 44 magnetic insulators of 3d metals, HSE06 missed the measured gap, mostly an edge of absorption, by 0.7 eV on average, and was usually too wide."}, "notes": ["Whether the gap is direct is judged in the zone of the magnetic cell, which is twice as large as the crystal's primitive cell and folds its bands.", "Excitations within a partly filled d shell can absorb light far below this gap.", "The remaining notes are on the crystal's structure and ground state.", "r²SCAN+U+rVV10 can choose the wrong magnetic order, or give one to a crystal that really has none."], "structure": {"cell": {"a": 6.852, "b": 7.312, "c": 9.723, "beta": 111.08}, "sites": [["Rb", "2e", 0.2215, 0.25, 0.4241], ["K", "2e", 0.3018, 0.25, 0.9569], ["Ni", "2e", 0.7218, 0.25, 0.8006], ["Br", "2e", 0.8803, 0.25, 0.0644], ["Br", "2e", 0.9017, 0.25, 0.631], ["Br", "4f", 0.5158, 0.4974, 0.2585]], "relaxed_in": "r²SCAN+U+rVV10 (U = 2.4 eV on Ni)", "starting_structure": "a calculated one from the Alexandria database"}, "values": {"band_gap_eV": 3.43, "gap_type": "indirect", "least_direct_gap_eV": 3.46, "sizes_of_the_largest_moments_within_atomic_spheres_μB": {"Ni": 1.65}}, "ground_state": {"method": "r²SCAN+U+rVV10", "program": "dft", "energy_above_hull_meV_per_atom": 52, "band_gap_eV": 2.53, "magnetic_order": "antiferromagnetic"}, "run_times": {"this_property": ["HSE06 single point with band energies (28 atoms, 9 k-points, bands at 7 k-points, spin-polarised): 2.2 min on 32 vCPUs (Intel Xeon)."]}}